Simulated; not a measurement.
{"formula": "WMoSe4", "space_group": "P-6m2", "property": "point defect", "of": {"defect": "Mo on W's site"}, "method": {"name": "r²SCAN+rVV10 supercell at one k-point, searched from several starting structures in PBEsol, corrected for its size, and set against HSE06's band edges", "program": "VASP 6.6.1, with our DFT code for the band edges and the permittivity, and pydefect 0.10.1 for the correction", "known_error": "This sort of defect wasn't checked systematically, but donors' levels deeper than 0.1 eV were 0.4 eV from measured ones on average, and anion vacancies' 0.6 eV; formation energies were 0.5 eV off for Schottky and Frenkel pairs, nearly all in halides, and a like calculation of neutral oxygen vacancies was 0.8 eV off."}, "notes": ["Charges from +2 to −2 were calculated, in a supercell of 54 atoms whose images lie 9.9 Å apart. There, at one mean-value k-point, away from Γ, VASP relaxed 13 defect structures with PBEsol, and then, with r²SCAN+rVV10, the best at each charge that the defect held. A relaxation stops, often at its first step in the second functional, once it is predicted to gain under 4 meV more in the first or 8 meV in the second, and that gain is counted. One that runs out of steps may have up to 50 meV left. The size correction (after Kumagai and Oba) uses a static permittivity of 6.6 to 15.5 by axis.", "Where Mo has a partly filled d or f shell, its levels are less sure, since r²SCAN misplaces such a shell.", "An electron that might trap itself beside it wasn't sought. Only the nearest neighbours are listed, so longer bonds may be left out."], "caution": "The crystal's structure or ground state is in some doubt; see the notes after the results.", "structure": {"cell": {"a": 3.302, "c": 13.122}, "sites": [["W", "1a", 0, 0, 0], ["Mo", "1d", "1/3", "2/3", 0.5], ["Se", "2g", 0, 0, 0.3736], ["Se", "2h", "1/3", "2/3", 0.1269]], "relaxed_in": "r²SCAN+rVV10", "starting_structure": "a calculated one from the Alexandria database"}, "values": {"host_band_gap_eV": 1.42, "stable_charges": [0], "transition_levels": [], "formation_energy_with_fermi_level_at_valence_band_top_eV": {"0": -0.05}, "formation_energy_with_fermi_level_in_mid_gap_eV": -0.05, "growth_for_these_energies": {"favours_the_defect": "most", "chemical_potentials_from_elements_at_0_K_eV": {"Mo": -0.41, "W": 0.0}, "in_equilibrium_with": ["solid MoSe₂ from the Materials Project"]}}, "ground_state": {"method": "r²SCAN+rVV10", "program": "our DFT code", "energy_above_hull_meV_per_atom": 1, "magnetic_order": "none"}, "notes_on_the_results": {"notes": ["Aligned by the mean electrostatic potential, HSE06's valence-band top lies 0.20 eV below r²SCAN+rVV10's, and its conduction-band bottom 0.20 eV above r²SCAN+rVV10's, whose gap is 1.02 eV with the supercell's settings. These values leave out spin–orbit coupling, which narrows the ground state's gap by 0.06 eV. Unless it is said below, a deep level stays put while those edges move, so its depth changes by that edge's shift.", "The defect is neutral at every Fermi level, with no level in the gap.", "At a charge of 0, it has 6 Se at 2.53 Å, where W had 6 Se at 2.53 Å.", "These energies put the crystal 1 meV per atom above its competing phases of other formulas, which is within the functional's error, so it is taken as level with them, which narrows the chemical potentials' range or fixes them.", "When neutral it costs about nothing, so it mixes freely with the host.", "The remaining notes are on the crystal's structure and ground state.", "At its size, the gap in r²SCAN+rVV10 is typically 20 to 40% too narrow, by our tests, and can be under half the real one."]}, "run_times": {"this_property": ["Our DFT code, r²SCAN single point, 2 runs (6 atoms): 7 s (98 k-points) and 10 s (363 k-points) on 4 vCPUs (AMD EPYC).", "Our DFT code, r²SCAN single point with band energies, 3 runs (6 atoms): from 7 s (98 k-points, bands at 70 k-points) to 16 s (98 k-points, bands at 18 k-points) on 4 vCPUs, summing to 30 s.", "Our DFT code, HSE06 single point with band energies (6 atoms, 128 k-points, bands at 2 k-points): 35 s on 16 vCPUs (AMD EPYC).", "Our DFT code, r²SCAN DFPT Γ-point phonons, permittivity and Born charges with their ground state (6 atoms, 300 k-points, further k-points of its own for the field's response): 34 s on 16 vCPUs (AMD EPYC).", "pydefect, finite-size charge corrections, 12 runs: 2 to 3 s each on 4 vCPUs (AMD EPYC), summing to 28 s.", "Its runs, timed or not, include those on the perfect crystal, and any on an element, but not those behind its hull of competing phases."]}}